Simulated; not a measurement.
{"series": "On surfaces of AlF₃, a metal atom takes 3 acac in exchange for the surface's halide", "what_changes": "the face or the site", "about": "These values are gathered from the members' own records, and the series may have further members that aren't given here. A pair of members is compared in the methods that have both. The methods disagree on it if two put it in opposite orders, each by more than any stated margin, and it's otherwise too close to tell if one is within that margin. Signs are counted likewise. A percentage is null where the mean size is within the margin. Agreement between methods doesn't show that they're right.", "quantities": [{"quantity": "the energy to take up the last ligand from its acid, in eV", "methods_and_checks": ["A model of a step in thermal atomic layer etching. Materials and reagents are varied systematically, so this pair needn't be a known or workable etch. Each value is the energy of its equation's right side less the left, so a large positive one is a very unfavourable step. What isn't in square brackets is a gas. Each gas is the one written molecule, though some would condense or form dimers, as those of Al and Ga do strongly. Plane-wave PAW DFT, with no zero-point terms. Learned potentials proposed the structures, r²SCAN+rVV10 converged them, and any other method is a single point on those. RPBE has no dispersion term, so can put a state that dispersion binds, as it does a large adsorbed molecule, far too high. This sort missed our check against the temperatures at which chlorosilanes and TiCl₄ begin to etch fluoride powders, which tests only an order. Over 17 cases, the energy of an atom's whole removal from one flat face in r²SCAN+rVV10 put 28 of 38 like pairs (74%) in the measured order, where the mark was 75% and chance gives 50%. Those cases rest on seven slabs, and no other ligand or sort of surface was tested. With two or more ligands on the atom, one search alone can miss a far lower form. "], "members": [{"member": "amorphous AlF₃", "note": "No reliable value was found."}, {"member": "α-AlF₃(01-12) at its fivefold site", "note": "[Al with 2 acac] + Hacac → [Al with 3 acac] + HF. With 3 acac, the Al atom has moved 2.3 Å from its site, and is already partly removed. acac is acetylacetonate. By a learned potential, the surface with 3 acac on its Al atom and 3 F fewer is metastable by about 2.1 eV. Its own record lists a doubt.", "r²SCAN+rVV10": 1.33, "HSE06-D3(BJ)": 1.16, "rev-vdW-DF2": 1.18, "RPBE": 1.46, "ωB97M-V": 1.23}, {"member": "α-AlF₃(01-12) at its sixfold site", "note": "[Al with 2 acac] + Hacac → [Al with 3 acac] + HF. acac is acetylacetonate. By a learned potential, the surface with 3 acac on its Al atom and 3 F fewer is metastable by about 1.8 eV. Its own record lists a doubt.", "r²SCAN+rVV10": 0.87, "HSE06-D3(BJ)": 0.68, "rev-vdW-DF2": 0.83, "RPBE": 1.19, "ωB97M-V": 0.78}, {"member": "α-AlF₃(01-12) with one added AlF₃ unit", "note": "[Al with 2 acac] + Hacac → [Al with 3 acac] + HF. With 3 acac, the Al atom has moved 2.0 Å from its site. acac is acetylacetonate. By a learned potential, the surface with 3 acac on its Al atom and 3 F fewer is metastable by about 0.8 eV.", "r²SCAN+rVV10": -0.24, "HSE06-D3(BJ)": -0.16, "rev-vdW-DF2": -0.04, "RPBE": 1.44, "ωB97M-V": -0.43}, {"member": "α-AlF₃(11-20)", "note": "[Al with 2 acac] + Hacac → [Al with 3 acac] + HF. acac is acetylacetonate. By a learned potential, the surface with 3 acac on its Al atom and 3 F fewer is metastable by about 1.5 eV.", "r²SCAN+rVV10": 0.33, "HSE06-D3(BJ)": 0.5, "rev-vdW-DF2": 0.52, "RPBE": 1.99, "ωB97M-V": 0.19}], "agreement": {"margin": 0.03, "all methods but RPBE": {"on_each_member's_sign": {"agree": 4, "disagree": 0}, "on_each_pair's_order": {"agree": 6, "disagree": 0}}, "all methods": {"on_each_member's_sign": {"agree": 3, "disagree": 1}, "on_each_pair's_order": {"agree": 2, "disagree": 3, "too_close_to_tell": 1}}, "HSE06-D3(BJ) against r²SCAN+rVV10": {"on_each_member's_sign": {"agree": 4, "disagree": 0}, "on_each_pair's_order": {"agree": 6, "disagree": 0}, "mean_difference": -0.0275, "mean_absolute_difference_as_percent_of_the_mean_size": 22.0, "mean_absolute_difference_in_changes_between_members_as_percent_of_their_mean_size": 25.3}, "rev-vdW-DF2 against r²SCAN+rVV10": {"on_each_member's_sign": {"agree": 4, "disagree": 0}, "on_each_pair's_order": {"agree": 6, "disagree": 0}, "mean_difference": 0.05, "mean_absolute_difference_as_percent_of_the_mean_size": 20.9, "mean_absolute_difference_in_changes_between_members_as_percent_of_their_mean_size": 24.4}, "ωB97M-V against r²SCAN+rVV10": {"on_each_member's_sign": {"agree": 4, "disagree": 0}, "on_each_pair's_order": {"agree": 6, "disagree": 0}, "mean_difference": -0.13, "mean_absolute_difference_as_percent_of_the_mean_size": 18.8, "mean_absolute_difference_in_changes_between_members_as_percent_of_their_mean_size": 6.5}, "RPBE against r²SCAN+rVV10": {"on_each_member's_sign": {"agree": 3, "disagree": 1}, "on_each_pair's_order": {"agree": 2, "disagree": 3, "too_close_to_tell": 1}, "mean_difference": 0.947, "mean_absolute_difference_as_percent_of_the_mean_size": 136.8, "mean_absolute_difference_in_changes_between_members_as_percent_of_their_mean_size": 114.1}}}, {"quantity": "the energy for the atom to leave with its ligands, in eV", "methods_and_checks": ["A model of a step in thermal atomic layer etching. Materials and reagents are varied systematically, so this pair needn't be a known or workable etch. Each value is the energy of its equation's right side less the left, so a large positive one is a very unfavourable step. What isn't in square brackets is a gas. Each gas is the one written molecule, though some would condense or form dimers, as those of Al and Ga do strongly. Plane-wave PAW DFT, with no zero-point terms. Learned potentials proposed the structures, r²SCAN+rVV10 converged them, and any other method is a single point on those. RPBE has no dispersion term, so can put a state that dispersion binds, as it does a large adsorbed molecule, far too high. This sort missed our check against the temperatures at which chlorosilanes and TiCl₄ begin to etch fluoride powders, which tests only an order. Over 17 cases, the energy of an atom's whole removal from one flat face in r²SCAN+rVV10 put 28 of 38 like pairs (74%) in the measured order, where the mark was 75% and chance gives 50%. Those cases rest on seven slabs, and no other ligand or sort of surface was tested. With two or more ligands on the atom, one search alone can miss a far lower form. "], "members": [{"member": "amorphous AlF₃", "note": "No reliable value was found."}, {"member": "α-AlF₃(01-12) at its fivefold site", "note": "[Al with 3 acac] → [vacancy] + Al(acac)₃. With 3 acac, the Al atom has moved 2.3 Å from its site, and is already partly removed. By a learned potential, the surface with 3 acac on its Al atom and 3 F fewer is metastable by about 2.1 eV. In r²SCAN+rVV10 the vacancy can heal by 0.7 eV. Its own record lists a doubt.", "r²SCAN+rVV10": 4.14, "HSE06-D3(BJ)": 3.69, "rev-vdW-DF2": 3.26, "RPBE": -0.14, "ωB97M-V": 4.13}, {"member": "α-AlF₃(01-12) at its sixfold site", "note": "[Al with 3 acac] → [vacancy] + Al(acac)₃. By a learned potential, the surface with 3 acac on its Al atom and 3 F fewer is metastable by about 1.8 eV. In r²SCAN+rVV10 the vacancy can heal by 0.8 eV. Its own record lists a doubt.", "r²SCAN+rVV10": 5.01, "HSE06-D3(BJ)": 4.57, "rev-vdW-DF2": 4.02, "RPBE": 0.51, "ωB97M-V": 4.98}, {"member": "α-AlF₃(01-12) with one added AlF₃ unit", "note": "[Al with 3 acac] → [vacancy] + Al(acac)₃. With 3 acac, the Al atom has moved 2.0 Å from its site. By a learned potential, the surface with 3 acac on its Al atom and 3 F fewer is metastable by about 0.8 eV.", "r²SCAN+rVV10": 3.91, "HSE06-D3(BJ)": 3.61, "rev-vdW-DF2": 3.21, "RPBE": 0.27, "ωB97M-V": 3.98}, {"member": "α-AlF₃(11-20)", "note": "[Al with 3 acac] → [vacancy] + Al(acac)₃. By a learned potential, the surface with 3 acac on its Al atom and 3 F fewer is metastable by about 1.5 eV. In r²SCAN+rVV10 the vacancy can heal by 0.9 eV.", "r²SCAN+rVV10": 4.61, "HSE06-D3(BJ)": 4.09, "rev-vdW-DF2": 3.61, "RPBE": -0.22, "ωB97M-V": 4.58}], "agreement": {"margin": 0.03, "all methods but RPBE": {"on_each_member's_sign": {"agree": 4, "disagree": 0}, "on_each_pair's_order": {"agree": 6, "disagree": 0}}, "all methods": {"on_each_member's_sign": {"agree": 2, "disagree": 2}, "on_each_pair's_order": {"agree": 3, "disagree": 3}}, "HSE06-D3(BJ) against r²SCAN+rVV10": {"on_each_member's_sign": {"agree": 4, "disagree": 0}, "on_each_pair's_order": {"agree": 6, "disagree": 0}, "mean_difference": -0.427, "mean_absolute_difference_as_percent_of_the_mean_size": 9.7, "mean_absolute_difference_in_changes_between_members_as_percent_of_their_mean_size": 17.8}, "rev-vdW-DF2 against r²SCAN+rVV10": {"on_each_member's_sign": {"agree": 4, "disagree": 0}, "on_each_pair's_order": {"agree": 6, "disagree": 0}, "mean_difference": -0.893, "mean_absolute_difference_as_percent_of_the_mean_size": 20.2, "mean_absolute_difference_in_changes_between_members_as_percent_of_their_mean_size": 26.8}, "ωB97M-V against r²SCAN+rVV10": {"on_each_member's_sign": {"agree": 4, "disagree": 0}, "on_each_pair's_order": {"agree": 6, "disagree": 0}, "mean_difference": 0.0, "mean_absolute_difference_as_percent_of_the_mean_size": 0.8, "mean_absolute_difference_in_changes_between_members_as_percent_of_their_mean_size": 8.5}, "RPBE against r²SCAN+rVV10": {"on_each_member's_sign": {"agree": 2, "disagree": 2}, "on_each_pair's_order": {"agree": 3, "disagree": 3}, "mean_difference": -4.31, "mean_absolute_difference_as_percent_of_the_mean_size": 97.6, "mean_absolute_difference_in_changes_between_members_as_percent_of_their_mean_size": 100.5}}}, {"quantity": "the energy of the whole removal from this site, in eV", "methods_and_checks": ["A model of a step in thermal atomic layer etching. Materials and reagents are varied systematically, so this pair needn't be a known or workable etch. Each value is the energy of its equation's right side less the left, so a large positive one is a very unfavourable step. What isn't in square brackets is a gas. Each gas is the one written molecule, though some would condense or form dimers, as those of Al and Ga do strongly. Plane-wave PAW DFT, with no zero-point terms. Learned potentials proposed the structures, r²SCAN+rVV10 converged them, and any other method is a single point on those. RPBE has no dispersion term, so can put a state that dispersion binds, as it does a large adsorbed molecule, far too high. This sort missed our check against the temperatures at which chlorosilanes and TiCl₄ begin to etch fluoride powders, which tests only an order. Over 17 cases, the energy of an atom's whole removal from one flat face in r²SCAN+rVV10 put 28 of 38 like pairs (74%) in the measured order, where the mark was 75% and chance gives 50%. Those cases rest on seven slabs, and no other ligand or sort of surface was tested. With two or more ligands on the atom, one search alone can miss a far lower form. "], "members": [{"member": "amorphous AlF₃", "note": "[surface] + 3 Hacac → [vacancy] + Al(acac)₃ + 3 HF. Its own record lists a doubt.", "r²SCAN+rVV10": 3.18, "HSE06-D3(BJ)": 2.76, "rev-vdW-DF2": 2.78, "RPBE": 2.22, "ωB97M-V": 2.86}, {"member": "α-AlF₃(01-12) at its fivefold site", "note": "[surface] + 3 Hacac → [vacancy] + Al(acac)₃ + 3 HF. In r²SCAN+rVV10 the vacancy can heal by 0.7 eV. Its own record lists a doubt.", "r²SCAN+rVV10": 4.48, "HSE06-D3(BJ)": 4.06, "rev-vdW-DF2": 3.86, "RPBE": 3.03, "ωB97M-V": 4.12}, {"member": "α-AlF₃(01-12) at its sixfold site", "note": "[surface] + 3 Hacac → [vacancy] + Al(acac)₃ + 3 HF. In r²SCAN+rVV10 the vacancy can heal by 0.8 eV. Its own record lists a doubt.", "r²SCAN+rVV10": 4.54, "HSE06-D3(BJ)": 4.13, "rev-vdW-DF2": 3.91, "RPBE": 3.11, "ωB97M-V": 4.18}, {"member": "α-AlF₃(01-12) with one added AlF₃ unit", "note": "[surface] + 3 Hacac → [vacancy] + Al(acac)₃ + 3 HF.", "r²SCAN+rVV10": 2.3, "HSE06-D3(BJ)": 2.02, "rev-vdW-DF2": 1.95, "RPBE": 1.61, "ωB97M-V": 1.98}, {"member": "α-AlF₃(11-20)", "note": "[surface] + 3 Hacac → [vacancy] + Al(acac)₃ + 3 HF. In r²SCAN+rVV10 the vacancy can heal by 0.9 eV.", "r²SCAN+rVV10": 3.06, "HSE06-D3(BJ)": 2.74, "rev-vdW-DF2": 2.62, "RPBE": 2.03, "ωB97M-V": 2.72}], "agreement": {"margin": 0.03, "all methods but RPBE": {"on_each_member's_sign": {"agree": 5, "disagree": 0}, "on_each_pair's_order": {"agree": 9, "disagree": 0, "too_close_to_tell": 1}}, "all methods": {"on_each_member's_sign": {"agree": 5, "disagree": 0}, "on_each_pair's_order": {"agree": 9, "disagree": 0, "too_close_to_tell": 1}}, "HSE06-D3(BJ) against r²SCAN+rVV10": {"on_each_member's_sign": {"agree": 5, "disagree": 0}, "on_each_pair's_order": {"agree": 9, "disagree": 0, "too_close_to_tell": 1}, "mean_difference": -0.37, "mean_absolute_difference_as_percent_of_the_mean_size": 10.5, "mean_absolute_difference_in_changes_between_members_as_percent_of_their_mean_size": 6.4}, "rev-vdW-DF2 against r²SCAN+rVV10": {"on_each_member's_sign": {"agree": 5, "disagree": 0}, "on_each_pair's_order": {"agree": 10, "disagree": 0}, "mean_difference": -0.488, "mean_absolute_difference_as_percent_of_the_mean_size": 13.9, "mean_absolute_difference_in_changes_between_members_as_percent_of_their_mean_size": 13.2}, "ωB97M-V against r²SCAN+rVV10": {"on_each_member's_sign": {"agree": 5, "disagree": 0}, "on_each_pair's_order": {"agree": 10, "disagree": 0}, "mean_difference": -0.34, "mean_absolute_difference_as_percent_of_the_mean_size": 9.7, "mean_absolute_difference_in_changes_between_members_as_percent_of_their_mean_size": 2.0}, "RPBE against r²SCAN+rVV10": {"on_each_member's_sign": {"agree": 5, "disagree": 0}, "on_each_pair's_order": {"agree": 10, "disagree": 0}, "mean_difference": -1.11, "mean_absolute_difference_as_percent_of_the_mean_size": 31.7, "mean_absolute_difference_in_changes_between_members_as_percent_of_their_mean_size": 33.7}}}, {"quantity": "the energy to take up the last ligand from another reagent, in eV", "methods_and_checks": ["A model of a step in thermal atomic layer etching. Materials and reagents are varied systematically, so this pair needn't be a known or workable etch. Each value is the energy of its equation's right side less the left, so a large positive one is a very unfavourable step. What isn't in square brackets is a gas. Each gas is the one written molecule, though some would condense or form dimers, as those of Al and Ga do strongly. Plane-wave PAW DFT, with no zero-point terms. Learned potentials proposed the structures, r²SCAN+rVV10 converged them, and any other method is a single point on those. RPBE has no dispersion term, so can put a state that dispersion binds, as it does a large adsorbed molecule, far too high. This sort missed our check against the temperatures at which chlorosilanes and TiCl₄ begin to etch fluoride powders, which tests only an order. Over 17 cases, the energy of an atom's whole removal from one flat face in r²SCAN+rVV10 put 28 of 38 like pairs (74%) in the measured order, where the mark was 75% and chance gives 50%. Those cases rest on seven slabs, and no other ligand or sort of surface was tested. With two or more ligands on the atom, one search alone can miss a far lower form. "], "members": [{"member": "amorphous AlF₃", "note": "No reliable value was found."}, {"member": "α-AlF₃(01-12) at its fivefold site", "note": "[Al with 2 acac] + Sn(acac)₂ → [Al with 3 acac] + SnF(acac). With 3 acac, the Al atom has moved 2.3 Å from its site, and is already partly removed. By a learned potential, the surface with 3 acac on its Al atom and 3 F fewer is metastable by about 2.1 eV. Its own record lists a doubt.", "r²SCAN+rVV10": 1.1, "HSE06-D3(BJ)": 0.93, "rev-vdW-DF2": 0.92, "RPBE": 0.89, "ωB97M-V": 1.08}, {"member": "α-AlF₃(01-12) at its sixfold site", "note": "[Al with 2 acac] + Sn(acac)₂ → [Al with 3 acac] + SnF(acac). By a learned potential, the surface with 3 acac on its Al atom and 3 F fewer is metastable by about 1.8 eV. Its own record lists a doubt.", "r²SCAN+rVV10": 0.64, "HSE06-D3(BJ)": 0.45, "rev-vdW-DF2": 0.57, "RPBE": 0.62, "ωB97M-V": 0.64}, {"member": "α-AlF₃(01-12) with one added AlF₃ unit", "note": "[Al with 2 acac] + Sn(acac)₂ → [Al with 3 acac] + SnF(acac). With 3 acac, the Al atom has moved 2.0 Å from its site. By a learned potential, the surface with 3 acac on its Al atom and 3 F fewer is metastable by about 0.8 eV.", "r²SCAN+rVV10": -0.47, "HSE06-D3(BJ)": -0.39, "rev-vdW-DF2": -0.3, "RPBE": 0.87, "ωB97M-V": -0.58}, {"member": "α-AlF₃(11-20)", "note": "[Al with 2 acac] + Sn(acac)₂ → [Al with 3 acac] + SnF(acac). By a learned potential, the surface with 3 acac on its Al atom and 3 F fewer is metastable by about 1.5 eV.", "r²SCAN+rVV10": 0.1, "HSE06-D3(BJ)": 0.27, "rev-vdW-DF2": 0.25, "RPBE": 1.43, "ωB97M-V": 0.04}], "agreement": {"margin": 0.03, "all methods but RPBE": {"on_each_member's_sign": {"agree": 4, "disagree": 0}, "on_each_pair's_order": {"agree": 6, "disagree": 0}}, "all methods": {"on_each_member's_sign": {"agree": 3, "disagree": 1}, "on_each_pair's_order": {"agree": 2, "disagree": 3, "too_close_to_tell": 1}}, "HSE06-D3(BJ) against r²SCAN+rVV10": {"on_each_member's_sign": {"agree": 4, "disagree": 0}, "on_each_pair's_order": {"agree": 6, "disagree": 0}, "mean_difference": -0.0275, "mean_absolute_difference_as_percent_of_the_mean_size": 26.4, "mean_absolute_difference_in_changes_between_members_as_percent_of_their_mean_size": 25.3}, "rev-vdW-DF2 against r²SCAN+rVV10": {"on_each_member's_sign": {"agree": 4, "disagree": 0}, "on_each_pair's_order": {"agree": 6, "disagree": 0}, "mean_difference": 0.0175, "mean_absolute_difference_as_percent_of_the_mean_size": 24.7, "mean_absolute_difference_in_changes_between_members_as_percent_of_their_mean_size": 24.2}, "ωB97M-V against r²SCAN+rVV10": {"on_each_member's_sign": {"agree": 4, "disagree": 0}, "on_each_pair's_order": {"agree": 6, "disagree": 0}, "mean_difference": -0.0475, "mean_absolute_difference_as_percent_of_the_mean_size": 8.2, "mean_absolute_difference_in_changes_between_members_as_percent_of_their_mean_size": 7.0}, "RPBE against r²SCAN+rVV10": {"on_each_member's_sign": {"agree": 3, "disagree": 1}, "on_each_pair's_order": {"agree": 2, "disagree": 3, "too_close_to_tell": 1}, "mean_difference": 0.61, "mean_absolute_difference_as_percent_of_the_mean_size": 125.5, "mean_absolute_difference_in_changes_between_members_as_percent_of_their_mean_size": 114.3}}}, {"quantity": "the energy of the whole removal from this site by that reagent, in eV", "methods_and_checks": ["A model of a step in thermal atomic layer etching. Materials and reagents are varied systematically, so this pair needn't be a known or workable etch. Each value is the energy of its equation's right side less the left, so a large positive one is a very unfavourable step. What isn't in square brackets is a gas. Each gas is the one written molecule, though some would condense or form dimers, as those of Al and Ga do strongly. Plane-wave PAW DFT, with no zero-point terms. Learned potentials proposed the structures, r²SCAN+rVV10 converged them, and any other method is a single point on those. RPBE has no dispersion term, so can put a state that dispersion binds, as it does a large adsorbed molecule, far too high. This sort missed our check against the temperatures at which chlorosilanes and TiCl₄ begin to etch fluoride powders, which tests only an order. Over 17 cases, the energy of an atom's whole removal from one flat face in r²SCAN+rVV10 put 28 of 38 like pairs (74%) in the measured order, where the mark was 75% and chance gives 50%. Those cases rest on seven slabs, and no other ligand or sort of surface was tested. With two or more ligands on the atom, one search alone can miss a far lower form. "], "members": [{"member": "amorphous AlF₃", "note": "[surface] + 3 Sn(acac)₂ → [vacancy] + Al(acac)₃ + 3 SnF(acac). Its own record lists a doubt.", "r²SCAN+rVV10": 2.49, "HSE06-D3(BJ)": 2.07, "rev-vdW-DF2": 2.0, "RPBE": 0.52, "ωB97M-V": 2.42}, {"member": "α-AlF₃(01-12) at its fivefold site", "note": "[surface] + 3 Sn(acac)₂ → [vacancy] + Al(acac)₃ + 3 SnF(acac). In r²SCAN+rVV10 the vacancy can heal by 0.7 eV. Its own record lists a doubt.", "r²SCAN+rVV10": 3.79, "HSE06-D3(BJ)": 3.37, "rev-vdW-DF2": 3.07, "RPBE": 1.33, "ωB97M-V": 3.68}, {"member": "α-AlF₃(01-12) at its sixfold site", "note": "[surface] + 3 Sn(acac)₂ → [vacancy] + Al(acac)₃ + 3 SnF(acac). In r²SCAN+rVV10 the vacancy can heal by 0.8 eV. Its own record lists a doubt.", "r²SCAN+rVV10": 3.86, "HSE06-D3(BJ)": 3.44, "rev-vdW-DF2": 3.12, "RPBE": 1.41, "ωB97M-V": 3.74}, {"member": "α-AlF₃(01-12) with one added AlF₃ unit", "note": "[surface] + 3 Sn(acac)₂ → [vacancy] + Al(acac)₃ + 3 SnF(acac).", "r²SCAN+rVV10": 1.61, "HSE06-D3(BJ)": 1.33, "rev-vdW-DF2": 1.16, "RPBE": -0.09, "ωB97M-V": 1.53}, {"member": "α-AlF₃(11-20)", "note": "[surface] + 3 Sn(acac)₂ → [vacancy] + Al(acac)₃ + 3 SnF(acac). In r²SCAN+rVV10 the vacancy can heal by 0.9 eV.", "r²SCAN+rVV10": 2.38, "HSE06-D3(BJ)": 2.05, "rev-vdW-DF2": 1.83, "RPBE": 0.33, "ωB97M-V": 2.27}], "agreement": {"margin": 0.03, "all methods but RPBE": {"on_each_member's_sign": {"agree": 5, "disagree": 0}, "on_each_pair's_order": {"agree": 9, "disagree": 0, "too_close_to_tell": 1}}, "all methods": {"on_each_member's_sign": {"agree": 4, "disagree": 1}, "on_each_pair's_order": {"agree": 9, "disagree": 0, "too_close_to_tell": 1}}, "HSE06-D3(BJ) against r²SCAN+rVV10": {"on_each_member's_sign": {"agree": 5, "disagree": 0}, "on_each_pair's_order": {"agree": 9, "disagree": 0, "too_close_to_tell": 1}, "mean_difference": -0.374, "mean_absolute_difference_as_percent_of_the_mean_size": 13.2, "mean_absolute_difference_in_changes_between_members_as_percent_of_their_mean_size": 6.3}, "rev-vdW-DF2 against r²SCAN+rVV10": {"on_each_member's_sign": {"agree": 5, "disagree": 0}, "on_each_pair's_order": {"agree": 10, "disagree": 0}, "mean_difference": -0.59, "mean_absolute_difference_as_percent_of_the_mean_size": 20.9, "mean_absolute_difference_in_changes_between_members_as_percent_of_their_mean_size": 13.7}, "ωB97M-V against r²SCAN+rVV10": {"on_each_member's_sign": {"agree": 5, "disagree": 0}, "on_each_pair's_order": {"agree": 10, "disagree": 0}, "mean_difference": -0.098, "mean_absolute_difference_as_percent_of_the_mean_size": 3.5, "mean_absolute_difference_in_changes_between_members_as_percent_of_their_mean_size": 2.2}, "RPBE against r²SCAN+rVV10": {"on_each_member's_sign": {"agree": 4, "disagree": 1}, "on_each_pair's_order": {"agree": 10, "disagree": 0}, "mean_difference": -2.13, "mean_absolute_difference_as_percent_of_the_mean_size": 75.2, "mean_absolute_difference_in_changes_between_members_as_percent_of_their_mean_size": 33.8}}}]}